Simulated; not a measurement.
{"material": "amorphous Al₀.₈Mg₀.₂O₁.₄ on GaN", "family": "amorphous insulators on GaN and silicon carbide", "design": {"channel": "GaN", "host": "Al", "guest": "Mg", "share": 0.2, "nitrogen": 0}, "what": "one periodic stack of amorphous Al₀.₈Mg₀.₂O₁.₄ and GaN(0001), with two interfaces", "formula": "Al44Ga120Mg11H18N120O86", "method": "Quenched from the melt with the learned potential PET-MAD, and partly relaxed in r²SCAN with the channel's inner planes held. The barriers use this stack's line-up, HSE06 edges for the channel, and dielectric-dependent PBE0 edges for the vibrating glass. The channel is two mirrored halves, whose backs are capped with hydrogen and face each other across a gap.", "check_against_measurements": {"summary": "Barriers for holes were compared with 18 photoemission values from three groups, mostly of simple oxides on GaN. A change of insulator within one group's values was 0.63 eV off, against 1.03 eV for predicting no change, but among the metal oxides alone it was hardly better than predicting no change. Barriers for electrons failed the same check (1.6 eV off, no better than no change), and oxynitrides, the interface's own dipole and the other properties are unchecked.", "properties": {"barrier for holes": {"bar": "missed, with an error in a change of 0.63 eV, where 0.5 was allowed and predicting no change gives 1.03", "least_change_taken_as_resolved": "0.65 eV"}}, "failed": {"barrier for electrons": "an error in a change of 1.63 eV, against a bar of 0.50 and 1.60 for predicting no change"}}, "known_limit": "Against 12 measured cases on GaN and SiC, ten of this method's conduction edges were within about 0.8 eV, as often high as low. MgO's was about 3 eV too low, and that of an oxide of Al and Ti 1.5 eV too high. So a change in the barrier for electrons between insulators was no better than predicting none.", "caveats": ["By our own rule, a cell is partly crystallised if its cations' strongest Bragg peak is over half a perfect crystal's. Glassy ones have 0.15 to 0.4 of it, and some lie between.", "The hybrid's gaps of these glasses can miss those of real films by about 2 eV either way. Silica's is 9.9 eV against a measured 8.9 (Afanas'ev and Stesmans, 2000), and MgO's barriers on GaN are 2.3 eV for holes and 0.1 for electrons, against a measured 1.2 and 2.8 (Supardan and colleagues, 2019)."], "against_photoemission": "This very pair wasn't compared. In the check's Al₂O₃ on GaN, the insulator's conduction edge over the channel's valence edge is 0.13 eV above the median of 3 series of measurements (whose values span 0.8 eV), and the barrier for holes is within 0.1 eV of the median of 2 series of measurements (whose values span 0.8 eV). This design may miss by another amount.", "quench_ps": 13.8, "partly_crystallised": false, "strongest_bragg_peak_of_the_cations": 0.22, "barriers_ev": {"electrons": 2.37, "holes": 1.459}, "r2scan_gap_at_one_k_point_ev": 1.813, "largest_force_left_ev_angstrom": 0.069, "structure_from_learned_potential": {"lattice_angstrom": [[9.567, 5.524, 0.0], [-9.567, 5.524, 0.0], [0.0, 0.0, 46.272]], "sites_fractional": [["Ga", 0.0029, 0.4963, 0.6062], ["Ga", 0.1699, 0.834, 0.606], ["Ga", 0.0079, 0.0063, 0.6075], ["Ga", 0.1676, 0.3354, 0.6028], ["Ga", 0.3386, 0.6753, 0.6064], ["Ga", 0.339, 0.1722, 0.6063], ["Ga", 0.5016, 0.5063, 0.6109], ["Ga", 0.6737, 0.8392, 0.6065], ["Ga", 0.5048, 0.004, 0.6038], ["Ga", 0.6699, 0.3402, 0.6075], ["Ga", 0.834, 0.6689, 0.608], ["Ga", 0.8297, 0.1634, 0.6025], ["N", 0.168, 0.6649, 0.5922], ["N", 0.3357, 0.0034, 0.5924], ["N", 0.1714, 0.1683, 0.5915], ["N", 0.3374, 0.5058, 0.5937], ["N", 0.5071, 0.8383, 0.5914], ["N", 0.5041, 0.3426, 0.5936], ["N", 0.6675, 0.6682, 0.5939], ["N", 0.84, 0.0005, 0.5918], ["N", 0.6672, 0.1739, 0.5914], ["N", 0.8383, 0.5044, 0.5936], ["N", 0.0017, 0.8352, 0.5939], ["N", 0.9982, 0.3315, 0.5907], ["Ga", 0.1669, 0.666, 0.5502], ["Ga", 0.3332, 0.0005, 0.5502], ["Ga", 0.1669, 0.1658, 0.5498], ["Ga", 0.3355, 0.5017, 0.5508], ["Ga", 0.5011, 0.8336, 0.5498], ["Ga", 0.5007, 0.3355, 0.5511], ["Ga", 0.6663, 0.6661, 0.5512], ["Ga", 0.8343, 0.999, 0.5499], ["Ga", 0.6663, 0.1683, 0.5496], ["Ga", 0.834, 0.5007, 0.5509], ["Ga", 0.9997, 0.8333, 0.551], ["Ga", 0.9999, 0.3338, 0.5492], ["N", 0.0, 0.5, 0.5364], ["N", 0.1667, 0.8333, 0.5364], ["N", 0.0, 0.0, 0.5364], ["N", 0.1667, 0.3333, 0.5364], ["N", 0.3333, 0.6667, 0.5364], ["N", 0.3333, 0.1667, 0.5364], ["N", 0.5, 0.5, 0.5364], ["N", 0.6667, 0.8333, 0.5364], ["N", 0.5, 0.0, 0.5364], ["N", 0.6667, 0.3333, 0.5364], ["N", 0.8333, 0.6667, 0.5364], ["N", 0.8333, 0.1667, 0.5364], ["Ga", 0.0, 0.5, 0.4941], ["Ga", 0.1667, 0.8333, 0.4941], ["Ga", 0.0, 0.0, 0.4941], ["Ga", 0.1667, 0.3333, 0.4941], ["Ga", 0.3333, 0.6667, 0.4941], ["Ga", 0.3333, 0.1667, 0.4941], ["Ga", 0.5, 0.5, 0.4941], ["Ga", 0.6667, 0.8333, 0.4941], ["Ga", 0.5, 0.0, 0.4941], ["Ga", 0.6667, 0.3333, 0.4941], ["Ga", 0.8333, 0.6667, 0.4941], ["Ga", 0.8333, 0.1667, 0.4941], ["N", 0.1667, 0.6667, 0.4803], ["N", 0.3333, 1.0, 0.4803], ["N", 0.1667, 0.1667, 0.4803], ["N", 0.3333, 0.5, 0.4803], ["N", 0.5, 0.8333, 0.4803], ["N", 0.5, 0.3333, 0.4803], ["N", 0.6667, 0.6667, 0.4803], ["N", 0.8333, 1.0, 0.4803], ["N", 0.6667, 0.1667, 0.4803], ["N", 0.8333, 0.5, 0.4803], ["N", 0.0, 0.8333, 0.4803], ["N", 1.0, 0.3333, 0.4803], ["Ga", 0.1667, 0.6667, 0.438], ["Ga", 0.3333, 1.0, 0.438], ["Ga", 0.1667, 0.1667, 0.438], ["Ga", 0.3333, 0.5, 0.438], ["Ga", 0.5, 0.8333, 0.438], ["Ga", 0.5, 0.3333, 0.438], ["Ga", 0.6667, 0.6667, 0.438], ["Ga", 0.8333, 1.0, 0.438], ["Ga", 0.6667, 0.1667, 0.438], ["Ga", 0.8333, 0.5, 0.438], ["Ga", 0.0, 0.8333, 0.438], ["Ga", 1.0, 0.3333, 0.438], ["N", 0.0, 0.5, 0.4241], ["N", 0.1667, 0.8333, 0.4241], ["N", 0.0, 0.0, 0.4241], ["N", 0.1667, 0.3333, 0.4241], ["N", 0.3333, 0.6667, 0.4241], ["N", 0.3333, 0.1667, 0.4241], ["N", 0.5, 0.5, 0.4241], ["N", 0.6667, 0.8333, 0.4241], ["N", 0.5, 0.0, 0.4241], ["N", 0.6667, 0.3333, 0.4241], ["N", 0.8333, 0.6667, 0.4241], ["N", 0.8333, 0.1667, 0.4241], ["Ga", 0.0, 0.5, 0.3818], ["Ga", 0.1667, 0.8333, 0.3818], ["Ga", 0.0, 0.0, 0.3818], ["Ga", 0.1667, 0.3333, 0.3818], ["Ga", 0.3333, 0.6667, 0.3818], ["Ga", 0.3333, 0.1667, 0.3818], ["Ga", 0.5, 0.5, 0.3818], ["Ga", 0.6667, 0.8333, 0.3818], ["Ga", 0.5, 0.0, 0.3818], ["Ga", 0.6667, 0.3333, 0.3818], ["Ga", 0.8333, 0.6667, 0.3818], ["Ga", 0.8333, 0.1667, 0.3818], ["N", 0.1667, 0.6667, 0.368], ["N", 0.3333, 1.0, 0.368], ["N", 0.1667, 0.1667, 0.368], ["N", 0.3333, 0.5, 0.368], ["N", 0.5, 0.8333, 0.368], ["N", 0.5, 0.3333, 0.368], ["N", 0.6667, 0.6667, 0.368], ["N", 0.8333, 1.0, 0.368], ["N", 0.6667, 0.1667, 0.368], ["N", 0.8333, 0.5, 0.368], ["N", 0.0, 0.8333, 0.368], ["N", 1.0, 0.3333, 0.368], ["H", 0.3333, 1.0, 0.346], ["H", 0.1667, 0.1667, 0.346], ["H", 0.3333, 0.5, 0.346], ["H", 0.5, 0.8333, 0.346], ["H", 0.6667, 0.6667, 0.346], ["H", 0.6667, 0.1667, 0.346], ["H", 0.8333, 0.5, 0.346], ["H", 0.0, 0.8333, 0.346], ["H", 1.0, 0.3333, 0.346], ["Ga", 0.995, 0.4925, 0.9998], ["Ga", 0.1674, 0.8329, 0.0038], ["Ga", 0.9909, 0.9921, 0.0023], ["Ga", 0.1585, 0.3231, 0.9982], ["Ga", 0.3223, 0.6545, 0.9994], ["Ga", 0.3379, 0.1655, 0.0023], ["Ga", 0.4977, 0.4937, 0.0016], ["Ga", 0.6559, 0.8251, 0.999], ["Ga", 0.4939, 0.9955, 0.0009], ["Ga", 0.6663, 0.3331, 0.0015], ["Ga", 0.8373, 0.667, 0.0018], ["Ga", 0.8176, 0.1495, 0.997], ["N", 0.1609, 0.6595, 0.0134], ["N", 0.3332, 0.9988, 0.0163], ["N", 0.1649, 0.1617, 0.0125], ["N", 0.3269, 0.49, 0.0134], ["N", 0.4895, 0.8242, 0.0137], ["N", 0.5011, 0.3332, 0.0157], ["N", 0.6654, 0.6633, 0.0128], ["N", 0.8233, 0.9901, 0.0143], ["N", 0.6616, 0.164, 0.0135], ["N", 0.8345, 0.498, 0.0147], ["N", 0.9997, 0.8323, 0.0161], ["N", 0.9904, 0.3217, 0.0118], ["Ga", 0.1662, 0.6652, 0.0563], ["Ga", 0.3343, 0.0004, 0.0574], ["Ga", 0.1667, 0.1666, 0.0559], ["Ga", 0.3322, 0.4986, 0.056], ["Ga", 0.4987, 0.8321, 0.056], ["Ga", 0.5007, 0.3337, 0.0573], ["Ga", 0.6668, 0.6671, 0.0559], ["Ga", 0.8314, 0.999, 0.0562], ["Ga", 0.6666, 0.1664, 0.0559], ["Ga", 0.834, 0.4997, 0.0566], ["Ga", 0.9999, 0.8335, 0.0574], ["Ga", 0.9982, 0.3311, 0.0552], ["N", 0.0, 0.5, 0.07], ["N", 0.1667, 0.8333, 0.07], ["N", 0.0, 0.0, 0.07], ["N", 0.1667, 0.3333, 0.07], ["N", 0.3333, 0.6667, 0.07], ["N", 0.3333, 0.1667, 0.07], ["N", 0.5, 0.5, 0.07], ["N", 0.6667, 0.8333, 0.07], ["N", 0.5, 0.0, 0.07], ["N", 0.6667, 0.3333, 0.07], ["N", 0.8333, 0.6667, 0.07], ["N", 0.8333, 0.1667, 0.07], ["Ga", 0.0, 0.5, 0.1123], ["Ga", 0.1667, 0.8333, 0.1123], ["Ga", 0.0, 0.0, 0.1123], ["Ga", 0.1667, 0.3333, 0.1123], ["Ga", 0.3333, 0.6667, 0.1123], ["Ga", 0.3333, 0.1667, 0.1123], ["Ga", 0.5, 0.5, 0.1123], ["Ga", 0.6667, 0.8333, 0.1123], ["Ga", 0.5, 0.0, 0.1123], ["Ga", 0.6667, 0.3333, 0.1123], ["Ga", 0.8333, 0.6667, 0.1123], ["Ga", 0.8333, 0.1667, 0.1123], ["N", 0.1667, 0.6667, 0.1261], ["N", 0.3333, 1.0, 0.1261], ["N", 0.1667, 0.1667, 0.1261], ["N", 0.3333, 0.5, 0.1261], ["N", 0.5, 0.8333, 0.1261], ["N", 0.5, 0.3333, 0.1261], ["N", 0.6667, 0.6667, 0.1261], ["N", 0.8333, 1.0, 0.1261], ["N", 0.6667, 0.1667, 0.1261], ["N", 0.8333, 0.5, 0.1261], ["N", 0.0, 0.8333, 0.1261], ["N", 1.0, 0.3333, 0.1261], ["Ga", 0.1667, 0.6667, 0.1684], ["Ga", 0.3333, 1.0, 0.1684], ["Ga", 0.1667, 0.1667, 0.1684], ["Ga", 0.3333, 0.5, 0.1684], ["Ga", 0.5, 0.8333, 0.1684], ["Ga", 0.5, 0.3333, 0.1684], ["Ga", 0.6667, 0.6667, 0.1684], ["Ga", 0.8333, 1.0, 0.1684], ["Ga", 0.6667, 0.1667, 0.1684], ["Ga", 0.8333, 0.5, 0.1684], ["Ga", 0.0, 0.8333, 0.1684], ["Ga", 1.0, 0.3333, 0.1684], ["N", 0.0, 0.5, 0.1822], ["N", 0.1667, 0.8333, 0.1822], ["N", 0.0, 0.0, 0.1822], ["N", 0.1667, 0.3333, 0.1822], ["N", 0.3333, 0.6667, 0.1822], ["N", 0.3333, 0.1667, 0.1822], ["N", 0.5, 0.5, 0.1822], ["N", 0.6667, 0.8333, 0.1822], ["N", 0.5, 0.0, 0.1822], ["N", 0.6667, 0.3333, 0.1822], ["N", 0.8333, 0.6667, 0.1822], ["N", 0.8333, 0.1667, 0.1822], ["Ga", 0.0, 0.5, 0.2245], ["Ga", 0.1667, 0.8333, 0.2245], ["Ga", 0.0, 0.0, 0.2245], ["Ga", 0.1667, 0.3333, 0.2245], ["Ga", 0.3333, 0.6667, 0.2245], ["Ga", 0.3333, 0.1667, 0.2245], ["Ga", 0.5, 0.5, 0.2245], ["Ga", 0.6667, 0.8333, 0.2245], ["Ga", 0.5, 0.0, 0.2245], ["Ga", 0.6667, 0.3333, 0.2245], ["Ga", 0.8333, 0.6667, 0.2245], ["Ga", 0.8333, 0.1667, 0.2245], ["N", 0.1667, 0.6667, 0.2383], ["N", 0.3333, 1.0, 0.2383], ["N", 0.1667, 0.1667, 0.2383], ["N", 0.3333, 0.5, 0.2383], ["N", 0.5, 0.8333, 0.2383], ["N", 0.5, 0.3333, 0.2383], ["N", 0.6667, 0.6667, 0.2383], ["N", 0.8333, 1.0, 0.2383], ["N", 0.6667, 0.1667, 0.2383], ["N", 0.8333, 0.5, 0.2383], ["N", 0.0, 0.8333, 0.2383], ["N", 1.0, 0.3333, 0.2383], ["H", 0.3333, 1.0, 0.2604], ["H", 0.1667, 0.1667, 0.2604], ["H", 0.3333, 0.5, 0.2604], ["H", 0.5, 0.8333, 0.2604], ["H", 0.6667, 0.6667, 0.2604], ["H", 0.6667, 0.1667, 0.2604], ["H", 0.8333, 0.5, 0.2604], ["H", 0.0, 0.8333, 0.2604], ["H", 1.0, 0.3333, 0.2604], ["O", 0.7685, 0.9675, 0.8329], ["O", 0.099, 0.4326, 0.9028], ["Mg", 0.6866, 0.5198, 0.8066], ["O", 0.4339, 0.6115, 0.9103], ["Al", 0.2295, 0.8931, 0.7085], ["O", 0.5938, 0.4485, 0.6963], ["O", 0.9864, 0.9478, 0.8328], ["Al", 0.4359, 0.4595, 0.6891], ["O", 0.3561, 0.539, 0.7898], ["O", 0.2886, 0.734, 0.8847], ["O", 0.1314, 0.2197, 0.7417], ["O", 0.5081, 0.2998, 0.9095], ["Al", 0.0642, 0.1219, 0.9391], ["O", 0.706, 0.7011, 0.8217], ["O", 0.04, 0.4996, 0.8405], ["Al", 0.8978, 0.1409, 0.8218], ["Al", 0.8442, 0.8758, 0.8086], ["O", 0.7426, 0.3574, 0.7356], ["Mg", 0.2771, 0.668, 0.7838], ["O", 0.2372, 0.7383, 0.6943], ["Mg", 0.2876, 0.1333, 0.8961], ["Al", 0.4534, 0.5966, 0.7574], ["Al", 0.4604, 0.7572, 0.8912], ["O", 0.447, 0.2354, 0.7366], ["O", 0.2793, 0.9382, 0.7438], ["Al", 0.283, 0.6254, 0.7117], ["Al", 0.6034, 0.9485, 0.945], ["O", 0.7553, 0.0769, 0.9613], ["Al", 0.3718, 0.4245, 0.8665], ["Al", 0.259, 0.3764, 0.8073], ["Mg", 0.5399, 0.0725, 0.8864], ["Al", 0.9773, 0.4198, 0.8064], ["Al", 0.4454, 0.079, 0.75], ["O", 0.0601, 0.8432, 0.6962], ["O", 0.6494, 0.5281, 0.7618], ["O", 0.1883, 0.811, 0.6443], ["O", 0.6863, 0.3898, 0.9624], ["O", 0.8155, 0.7825, 0.8822], ["O", 0.8177, 0.1533, 0.6423], ["Al", 0.7371, 0.5035, 0.6695], ["Al", 0.1858, 0.1888, 0.6582], ["Al", 0.5202, 0.3429, 0.9456], ["O", 0.4123, 0.6064, 0.6934], ["Al", 0.5179, 0.7232, 0.6644], ["Al", 0.1616, 0.5588, 0.8703], ["Al", 0.1925, 0.8326, 0.8916], ["O", 0.8213, 0.2546, 0.8171], ["O", 0.9013, 0.0481, 0.788], ["O", 0.9951, 0.1934, 0.8539], ["Mg", 0.9137, 0.8525, 0.6704], ["Al", 0.6672, 0.2362, 0.8351], ["O", 0.986, 0.4816, 0.9575], ["Al", 0.4157, 0.9916, 0.812], ["Al", 0.6554, 0.4169, 0.8837], ["O", 0.3397, 0.1932, 0.646], ["Al", 0.3329, 0.0143, 0.9463], ["O", 0.3774, 0.7255, 0.6453], ["O", 0.1334, 0.3022, 0.6417], ["O", 0.0728, 0.7644, 0.817], ["O", 0.4067, 0.4517, 0.734], ["O", 0.5445, 0.0484, 0.8406], ["O", 0.1304, 0.4681, 0.7174], ["O", 0.5822, 0.3256, 0.8216], ["Mg", 0.5121, 0.1742, 0.6675], ["Al", 0.4518, 0.6101, 0.9461], ["Al", 0.9593, 0.6062, 0.8395], ["O", 0.9679, 0.9691, 0.9624], ["O", 0.2599, 0.4867, 0.8553], ["O", 0.4672, 0.9732, 0.961], ["O", 0.8956, 0.2457, 0.7453], ["O", 0.2954, 0.0468, 0.822], ["Al", 0.9311, 0.696, 0.7142], ["O", 0.568, 0.9268, 0.9077], ["Al", 0.0903, 0.2739, 0.8847], ["O", 0.1782, 0.9601, 0.8713], ["O", 0.9882, 0.1205, 0.9065], ["Mg", 0.5671, 0.871, 0.8294], ["Al", 0.9755, 0.2924, 0.6563], ["O", 0.9793, 0.214, 0.6883], ["Al", 0.7478, 0.7114, 0.7521], ["O", 0.1848, 0.061, 0.9337], ["O", 0.4093, 0.1834, 0.9647], ["O", 0.6596, 0.3535, 0.6473], ["Al", 0.1202, 0.4501, 0.9411], ["Al", 0.8485, 0.5208, 0.9465], ["Al", 0.9939, 0.1931, 0.7659], ["O", 0.2572, 0.2914, 0.8905], ["O", 0.0505, 0.6791, 0.8729], ["O", 0.8817, 0.7802, 0.7793], ["O", 0.7893, 0.5249, 0.912], ["O", 0.344, 0.3262, 0.8337], ["O", 0.2827, 0.5801, 0.96], ["Al", 0.6692, 0.0261, 0.6651], ["Al", 0.981, 0.6803, 0.7832], ["O", 0.8015, 0.7408, 0.7158], ["Al", 0.1295, 0.9291, 0.835], ["O", 0.3089, 0.2688, 0.7839], ["O", 0.9802, 0.6536, 0.7458], ["O", 0.5563, 0.5037, 0.8713], ["O", 0.0374, 0.021, 0.6482], ["Al", 0.403, 0.2266, 0.81], ["O", 0.1149, 0.2923, 0.9571], ["O", 0.0063, 0.4632, 0.6461], ["O", 0.4744, 0.1257, 0.7864], ["O", 0.8893, 0.5535, 0.6912], ["O", 0.0382, 0.7835, 0.9158], ["O", 0.4864, 0.4783, 0.9603], ["O", 0.3684, 0.6951, 0.7446], ["O", 0.8686, 0.5253, 0.805], ["O", 0.5864, 0.0515, 0.7419], ["O", 0.6813, 0.8574, 0.6468], ["O", 0.5793, 0.7815, 0.9604], ["Al", 0.0353, 0.8606, 0.9479], ["O", 0.6703, 0.2687, 0.8728], ["O", 0.0757, 0.5475, 0.7797], ["O", 0.4007, 0.8318, 0.8058], ["O", 0.5161, 0.0106, 0.6442], ["O", 0.8001, 0.5568, 0.8588], ["O", 0.0695, 0.3095, 0.7985], ["O", 0.2626, 0.3001, 0.6904], ["O", 0.3527, 0.9886, 0.9091], ["Al", 0.6656, 0.683, 0.8592], ["Mg", 0.5534, 0.8668, 0.7317], ["Al", 0.6118, 0.4014, 0.7337], ["O", 0.6172, 0.7554, 0.756], ["O", 0.5048, 0.547, 0.6513], ["Al", 0.7332, 0.1978, 0.726], ["Al", 0.3145, 0.2769, 0.7464], ["Al", 0.8971, 0.6794, 0.8899], ["Mg", 0.0624, 0.641, 0.6669], ["Mg", 0.9066, 0.9862, 0.8693], ["O", 0.5472, 0.7496, 0.8609], ["O", 0.1863, 0.8744, 0.9652], ["O", 0.6878, 0.1629, 0.6892], ["O", 0.5598, 0.875, 0.6888], ["Al", 0.3539, 0.8655, 0.6624], ["O", 0.8264, 0.6663, 0.6487], ["Al", 0.1188, 0.3063, 0.7101], ["O", 0.3648, 0.0032, 0.6859], ["O", 0.895, 0.6847, 0.9635], ["Mg", 0.9649, 0.463, 0.7406]]}, "structure_after_r2scan": {"lattice_angstrom": [[9.567, 5.524, 0.0], [-9.567, 5.524, 0.0], [0.0, 0.0, 46.272]], "sites_fractional": [["Ga", 0.0028, 0.4956, 0.6062], ["Ga", 0.1701, 0.8337, 0.6066], ["Ga", 0.0086, 0.0063, 0.6075], ["Ga", 0.1681, 0.3353, 0.6028], ["Ga", 0.3385, 0.6754, 0.6064], ["Ga", 0.3397, 0.1727, 0.6062], ["Ga", 0.502, 0.5065, 0.6108], ["Ga", 0.6728, 0.8391, 0.6062], ["Ga", 0.5047, 0.0041, 0.6038], ["Ga", 0.6707, 0.3408, 0.6076], ["Ga", 0.8342, 0.6696, 0.6079], ["Ga", 0.8304, 0.1633, 0.6026], ["N", 0.1678, 0.6647, 0.5923], ["N", 0.3355, 0.003, 0.5925], ["N", 0.1719, 0.1685, 0.5914], ["N", 0.3376, 0.506, 0.5937], ["N", 0.5064, 0.8384, 0.5912], ["N", 0.505, 0.343, 0.5935], ["N", 0.6675, 0.6685, 0.5937], ["N", 0.8403, 0.0003, 0.5918], ["N", 0.6678, 0.1741, 0.5915], ["N", 0.8389, 0.5049, 0.5936], ["N", 0.0025, 0.8354, 0.5939], ["N", 0.9987, 0.3312, 0.5906], ["Ga", 0.1669, 0.6661, 0.5504], ["Ga", 0.3331, 0.0005, 0.5504], ["Ga", 0.167, 0.1659, 0.5499], ["Ga", 0.3356, 0.5018, 0.5509], ["Ga", 0.501, 0.8337, 0.5498], ["Ga", 0.5008, 0.3355, 0.5512], ["Ga", 0.6662, 0.6661, 0.5513], ["Ga", 0.8344, 0.9991, 0.55], ["Ga", 0.6663, 0.1683, 0.5497], ["Ga", 0.834, 0.5008, 0.551], ["Ga", 0.9999, 0.8334, 0.5512], ["Ga", 0.9998, 0.3337, 0.5492], ["N", 0.0, 0.5, 0.5364], ["N", 0.1667, 0.8333, 0.5364], ["N", 0.0, 0.0, 0.5364], ["N", 0.1667, 0.3333, 0.5364], ["N", 0.3333, 0.6667, 0.5364], ["N", 0.3333, 0.1667, 0.5364], ["N", 0.5, 0.5, 0.5364], ["N", 0.6667, 0.8333, 0.5364], ["N", 0.5, 0.0, 0.5364], ["N", 0.6667, 0.3333, 0.5364], ["N", 0.8333, 0.6667, 0.5364], ["N", 0.8333, 0.1667, 0.5364], ["Ga", 0.0, 0.5, 0.4941], ["Ga", 0.1667, 0.8333, 0.4941], ["Ga", 0.0, 0.0, 0.4941], ["Ga", 0.1667, 0.3333, 0.4941], ["Ga", 0.3333, 0.6667, 0.4941], ["Ga", 0.3333, 0.1667, 0.4941], ["Ga", 0.5, 0.5, 0.4941], ["Ga", 0.6667, 0.8333, 0.4941], ["Ga", 0.5, 0.0, 0.4941], ["Ga", 0.6667, 0.3333, 0.4941], ["Ga", 0.8333, 0.6667, 0.4941], ["Ga", 0.8333, 0.1667, 0.4941], ["N", 0.1667, 0.6667, 0.4803], ["N", 0.3333, 1.0, 0.4803], ["N", 0.1667, 0.1667, 0.4803], ["N", 0.3333, 0.5, 0.4803], ["N", 0.5, 0.8333, 0.4803], ["N", 0.5, 0.3333, 0.4803], ["N", 0.6667, 0.6667, 0.4803], ["N", 0.8333, 1.0, 0.4803], ["N", 0.6667, 0.1667, 0.4803], ["N", 0.8333, 0.5, 0.4803], ["N", 0.0, 0.8333, 0.4803], ["N", 1.0, 0.3333, 0.4803], ["Ga", 0.1667, 0.6667, 0.438], ["Ga", 0.3333, 1.0, 0.438], ["Ga", 0.1667, 0.1667, 0.438], ["Ga", 0.3333, 0.5, 0.438], ["Ga", 0.5, 0.8333, 0.438], ["Ga", 0.5, 0.3333, 0.438], ["Ga", 0.6667, 0.6667, 0.438], ["Ga", 0.8333, 1.0, 0.438], ["Ga", 0.6667, 0.1667, 0.438], ["Ga", 0.8333, 0.5, 0.438], ["Ga", 0.0, 0.8333, 0.438], ["Ga", 1.0, 0.3333, 0.438], ["N", 0.0, 0.5, 0.4241], ["N", 0.1667, 0.8333, 0.4241], ["N", 0.0, 0.0, 0.4241], ["N", 0.1667, 0.3333, 0.4241], ["N", 0.3333, 0.6667, 0.4241], ["N", 0.3333, 0.1667, 0.4241], ["N", 0.5, 0.5, 0.4241], ["N", 0.6667, 0.8333, 0.4241], ["N", 0.5, 0.0, 0.4241], ["N", 0.6667, 0.3333, 0.4241], ["N", 0.8333, 0.6667, 0.4241], ["N", 0.8333, 0.1667, 0.4241], ["Ga", 0.0, 0.5, 0.3818], ["Ga", 0.1667, 0.8333, 0.3818], ["Ga", 0.0, 0.0, 0.3818], ["Ga", 0.1667, 0.3333, 0.3818], ["Ga", 0.3333, 0.6667, 0.3818], ["Ga", 0.3333, 0.1667, 0.3818], ["Ga", 0.5, 0.5, 0.3818], ["Ga", 0.6667, 0.8333, 0.3818], ["Ga", 0.5, 0.0, 0.3818], ["Ga", 0.6667, 0.3333, 0.3818], ["Ga", 0.8333, 0.6667, 0.3818], ["Ga", 0.8333, 0.1667, 0.3818], ["N", 0.1667, 0.6667, 0.368], ["N", 0.3333, 1.0, 0.368], ["N", 0.1667, 0.1667, 0.368], ["N", 0.3333, 0.5, 0.368], ["N", 0.5, 0.8333, 0.368], ["N", 0.5, 0.3333, 0.368], ["N", 0.6667, 0.6667, 0.368], ["N", 0.8333, 1.0, 0.368], ["N", 0.6667, 0.1667, 0.368], ["N", 0.8333, 0.5, 0.368], ["N", 0.0, 0.8333, 0.368], ["N", 1.0, 0.3333, 0.368], ["H", 0.3333, 1.0, 0.346], ["H", 0.1667, 0.1667, 0.346], ["H", 0.3333, 0.5, 0.346], ["H", 0.5, 0.8333, 0.346], ["H", 0.6667, 0.6667, 0.346], ["H", 0.6667, 0.1667, 0.346], ["H", 0.8333, 0.5, 0.346], ["H", 0.0, 0.8333, 0.346], ["H", 1.0, 0.3333, 0.346], ["Ga", 0.9955, 0.4944, 0.9995], ["Ga", 0.1679, 0.835, 0.0032], ["Ga", 0.9915, 0.9939, 0.0017], ["Ga", 0.1594, 0.3252, 0.998], ["Ga", 0.3232, 0.6567, 0.9992], ["Ga", 0.3387, 0.1672, 0.0017], ["Ga", 0.498, 0.4954, 0.0012], ["Ga", 0.6568, 0.8275, 0.9988], ["Ga", 0.4944, 0.9973, 0.0004], ["Ga", 0.6668, 0.3353, 0.001], ["Ga", 0.838, 0.6691, 0.0013], ["Ga", 0.8184, 0.152, 0.9969], ["N", 0.1616, 0.6616, 0.0133], ["N", 0.334, 0.0009, 0.016], ["N", 0.1657, 0.1635, 0.0124], ["N", 0.3276, 0.492, 0.0134], ["N", 0.4902, 0.8263, 0.0137], ["N", 0.5016, 0.335, 0.0155], ["N", 0.6661, 0.6651, 0.0127], ["N", 0.8242, 0.9921, 0.0142], ["N", 0.662, 0.1661, 0.0134], ["N", 0.8351, 0.5, 0.0145], ["N", 0.0004, 0.8342, 0.0159], ["N", 0.9915, 0.324, 0.0118], ["Ga", 0.1662, 0.6655, 0.056], ["Ga", 0.3344, 0.0006, 0.0572], ["Ga", 0.1668, 0.1667, 0.0557], ["Ga", 0.3323, 0.4987, 0.0558], ["Ga", 0.4987, 0.8324, 0.0558], ["Ga", 0.5007, 0.3338, 0.0569], ["Ga", 0.6669, 0.6672, 0.0557], ["Ga", 0.8314, 0.9991, 0.056], ["Ga", 0.6664, 0.1666, 0.0557], ["Ga", 0.834, 0.5, 0.0564], ["Ga", 0.9999, 0.8337, 0.0571], ["Ga", 0.9982, 0.3313, 0.055], ["N", 0.0, 0.5, 0.07], ["N", 0.1667, 0.8333, 0.07], ["N", 0.0, 0.0, 0.07], ["N", 0.1667, 0.3333, 0.07], ["N", 0.3333, 0.6667, 0.07], ["N", 0.3333, 0.1667, 0.07], ["N", 0.5, 0.5, 0.07], ["N", 0.6667, 0.8333, 0.07], ["N", 0.5, 0.0, 0.07], ["N", 0.6667, 0.3333, 0.07], ["N", 0.8333, 0.6667, 0.07], ["N", 0.8333, 0.1667, 0.07], ["Ga", 0.0, 0.5, 0.1123], ["Ga", 0.1667, 0.8333, 0.1123], ["Ga", 0.0, 0.0, 0.1123], ["Ga", 0.1667, 0.3333, 0.1123], ["Ga", 0.3333, 0.6667, 0.1123], ["Ga", 0.3333, 0.1667, 0.1123], ["Ga", 0.5, 0.5, 0.1123], ["Ga", 0.6667, 0.8333, 0.1123], ["Ga", 0.5, 0.0, 0.1123], ["Ga", 0.6667, 0.3333, 0.1123], ["Ga", 0.8333, 0.6667, 0.1123], ["Ga", 0.8333, 0.1667, 0.1123], ["N", 0.1667, 0.6667, 0.1261], ["N", 0.3333, 1.0, 0.1261], ["N", 0.1667, 0.1667, 0.1261], ["N", 0.3333, 0.5, 0.1261], ["N", 0.5, 0.8333, 0.1261], ["N", 0.5, 0.3333, 0.1261], ["N", 0.6667, 0.6667, 0.1261], ["N", 0.8333, 1.0, 0.1261], ["N", 0.6667, 0.1667, 0.1261], ["N", 0.8333, 0.5, 0.1261], ["N", 0.0, 0.8333, 0.1261], ["N", 1.0, 0.3333, 0.1261], ["Ga", 0.1667, 0.6667, 0.1684], ["Ga", 0.3333, 1.0, 0.1684], ["Ga", 0.1667, 0.1667, 0.1684], ["Ga", 0.3333, 0.5, 0.1684], ["Ga", 0.5, 0.8333, 0.1684], ["Ga", 0.5, 0.3333, 0.1684], ["Ga", 0.6667, 0.6667, 0.1684], ["Ga", 0.8333, 1.0, 0.1684], ["Ga", 0.6667, 0.1667, 0.1684], ["Ga", 0.8333, 0.5, 0.1684], ["Ga", 0.0, 0.8333, 0.1684], ["Ga", 1.0, 0.3333, 0.1684], ["N", 0.0, 0.5, 0.1822], ["N", 0.1667, 0.8333, 0.1822], ["N", 0.0, 0.0, 0.1822], ["N", 0.1667, 0.3333, 0.1822], ["N", 0.3333, 0.6667, 0.1822], ["N", 0.3333, 0.1667, 0.1822], ["N", 0.5, 0.5, 0.1822], ["N", 0.6667, 0.8333, 0.1822], ["N", 0.5, 0.0, 0.1822], ["N", 0.6667, 0.3333, 0.1822], ["N", 0.8333, 0.6667, 0.1822], ["N", 0.8333, 0.1667, 0.1822], ["Ga", 0.0, 0.5, 0.2245], ["Ga", 0.1667, 0.8333, 0.2245], ["Ga", 0.0, 0.0, 0.2245], ["Ga", 0.1667, 0.3333, 0.2245], ["Ga", 0.3333, 0.6667, 0.2245], ["Ga", 0.3333, 0.1667, 0.2245], ["Ga", 0.5, 0.5, 0.2245], ["Ga", 0.6667, 0.8333, 0.2245], ["Ga", 0.5, 0.0, 0.2245], ["Ga", 0.6667, 0.3333, 0.2245], ["Ga", 0.8333, 0.6667, 0.2245], ["Ga", 0.8333, 0.1667, 0.2245], ["N", 0.1667, 0.6667, 0.2383], ["N", 0.3333, 1.0, 0.2383], ["N", 0.1667, 0.1667, 0.2383], ["N", 0.3333, 0.5, 0.2383], ["N", 0.5, 0.8333, 0.2383], ["N", 0.5, 0.3333, 0.2383], ["N", 0.6667, 0.6667, 0.2383], ["N", 0.8333, 1.0, 0.2383], ["N", 0.6667, 0.1667, 0.2383], ["N", 0.8333, 0.5, 0.2383], ["N", 0.0, 0.8333, 0.2383], ["N", 1.0, 0.3333, 0.2383], ["H", 0.3333, 1.0, 0.2604], ["H", 0.1667, 0.1667, 0.2604], ["H", 0.3333, 0.5, 0.2604], ["H", 0.5, 0.8333, 0.2604], ["H", 0.6667, 0.6667, 0.2604], ["H", 0.6667, 0.1667, 0.2604], ["H", 0.8333, 0.5, 0.2604], ["H", 0.0, 0.8333, 0.2604], ["H", 1.0, 0.3333, 0.2604], ["O", 0.7695, 0.969, 0.8326], ["O", 0.0973, 0.4346, 0.903], ["Mg", 0.6887, 0.5215, 0.8063], ["O", 0.4368, 0.6162, 0.9104], ["Al", 0.2357, 0.8962, 0.7096], ["O", 0.5971, 0.4508, 0.6961], ["O", 0.9877, 0.9503, 0.832], ["Al", 0.4383, 0.4608, 0.6894], ["O", 0.3571, 0.5382, 0.7901], ["O", 0.2918, 0.7381, 0.8845], ["O", 0.1354, 0.2199, 0.7417], ["O", 0.5105, 0.3032, 0.9091], ["Al", 0.0655, 0.1251, 0.9386], ["O", 0.7066, 0.7023, 0.8214], ["O", 0.0419, 0.5, 0.84], ["Al", 0.9, 0.1416, 0.8213], ["Al", 0.8436, 0.8769, 0.8082], ["O", 0.7483, 0.3591, 0.7344], ["Mg", 0.2769, 0.6668, 0.7843], ["O", 0.2407, 0.7404, 0.6949], ["Mg", 0.2858, 0.1327, 0.8952], ["Al", 0.453, 0.5965, 0.7576], ["Al", 0.4625, 0.7601, 0.891], ["O", 0.4522, 0.2374, 0.7364], ["O", 0.2865, 0.9406, 0.7448], ["Al", 0.2841, 0.625, 0.7119], ["Al", 0.6049, 0.9516, 0.9447], ["O", 0.756, 0.0809, 0.9612], ["Al", 0.3714, 0.4251, 0.8666], ["Al", 0.2603, 0.3738, 0.8068], ["Mg", 0.544, 0.0773, 0.8862], ["Al", 0.9792, 0.4181, 0.8062], ["Al", 0.4514, 0.0826, 0.7507], ["O", 0.0671, 0.849, 0.6976], ["O", 0.6551, 0.5293, 0.7613], ["O", 0.1893, 0.8107, 0.6448], ["O", 0.6871, 0.3928, 0.9621], ["O", 0.8179, 0.7843, 0.8817], ["O", 0.8186, 0.1521, 0.6422], ["Al", 0.741, 0.5077, 0.6695], ["Al", 0.1879, 0.1893, 0.6585], ["Al", 0.5212, 0.3462, 0.945], ["O", 0.4133, 0.6066, 0.6933], ["Al", 0.5155, 0.7224, 0.6643], ["Al", 0.1601, 0.5621, 0.8705], ["Al", 0.1946, 0.8337, 0.8912], ["O", 0.8216, 0.2543, 0.8164], ["O", 0.8994, 0.0459, 0.7872], ["O", 0.9946, 0.1947, 0.8538], ["Mg", 0.9246, 0.854, 0.671], ["Al", 0.6692, 0.2379, 0.8347], ["O", 0.9865, 0.4842, 0.9575], ["Al", 0.4158, 0.9922, 0.8121], ["Al", 0.6572, 0.4194, 0.8831], ["O", 0.3417, 0.195, 0.6457], ["Al", 0.334, 0.0176, 0.9456], ["O", 0.3744, 0.7241, 0.6452], ["O", 0.1339, 0.3009, 0.6415], ["O", 0.0741, 0.765, 0.8167], ["O", 0.4083, 0.4528, 0.7339], ["O", 0.5455, 0.0505, 0.8406], ["O", 0.1304, 0.4671, 0.7158], ["O", 0.5841, 0.3284, 0.8219], ["Mg", 0.5161, 0.1771, 0.6682], ["Al", 0.4532, 0.6139, 0.9461], ["Al", 0.9613, 0.6059, 0.839], ["O", 0.9691, 0.972, 0.962], ["O", 0.2589, 0.4879, 0.8568], ["O", 0.4683, 0.9763, 0.9606], ["O", 0.9006, 0.2449, 0.7443], ["O", 0.2959, 0.048, 0.8219], ["Al", 0.9377, 0.6986, 0.7147], ["O", 0.5703, 0.93, 0.9076], ["Al", 0.0907, 0.278, 0.8844], ["O", 0.1758, 0.9581, 0.8709], ["O", 0.9879, 0.124, 0.9064], ["Mg", 0.5684, 0.8739, 0.8294], ["Al", 0.9763, 0.2897, 0.6566], ["O", 0.9826, 0.2087, 0.688], ["Al", 0.7487, 0.7122, 0.7517], ["O", 0.1831, 0.0611, 0.9329], ["O", 0.4086, 0.1864, 0.964], ["O", 0.6633, 0.3569, 0.6473], ["Al", 0.1207, 0.4522, 0.9411], ["Al", 0.8498, 0.5243, 0.946], ["Al", 0.996, 0.1913, 0.7657], ["O", 0.2564, 0.292, 0.8907], ["O", 0.0532, 0.6761, 0.8729], ["O", 0.8821, 0.782, 0.7789], ["O", 0.7909, 0.5273, 0.9116], ["O", 0.3428, 0.3255, 0.834], ["O", 0.2833, 0.5829, 0.96], ["Al", 0.6683, 0.0247, 0.665], ["Al", 0.9793, 0.6842, 0.7831], ["O", 0.8064, 0.7413, 0.7157], ["Al", 0.1297, 0.9301, 0.8345], ["O", 0.3143, 0.2705, 0.7837], ["O", 0.9861, 0.6542, 0.7461], ["O", 0.5569, 0.5057, 0.8709], ["O", 0.0409, 0.0212, 0.6478], ["Al", 0.4053, 0.2282, 0.8103], ["O", 0.1162, 0.2949, 0.9571], ["O", 0.0072, 0.4603, 0.6458], ["O", 0.4791, 0.1284, 0.787], ["O", 0.8956, 0.56, 0.6905], ["O", 0.0398, 0.7835, 0.9155], ["O", 0.4871, 0.481, 0.9601], ["O", 0.3673, 0.6933, 0.7449], ["O", 0.8714, 0.5278, 0.8045], ["O", 0.5911, 0.054, 0.7421], ["O", 0.6752, 0.859, 0.6462], ["O", 0.5806, 0.7848, 0.9604], ["Al", 0.0372, 0.8643, 0.9471], ["O", 0.6746, 0.2725, 0.8723], ["O", 0.0781, 0.5382, 0.7791], ["O", 0.401, 0.8324, 0.8058], ["O", 0.5163, 0.0122, 0.644], ["O", 0.8028, 0.5594, 0.8584], ["O", 0.0703, 0.3042, 0.7987], ["O", 0.265, 0.3011, 0.6903], ["O", 0.3541, 0.9921, 0.9086], ["Al", 0.6668, 0.6851, 0.8589], ["Mg", 0.5519, 0.8671, 0.7317], ["Al", 0.6173, 0.4028, 0.7334], ["O", 0.6168, 0.7541, 0.7551], ["O", 0.5037, 0.5474, 0.651], ["Al", 0.7375, 0.1982, 0.7258], ["Al", 0.3192, 0.2782, 0.7463], ["Al", 0.8993, 0.6809, 0.8893], ["Mg", 0.0706, 0.637, 0.6674], ["Mg", 0.9092, 0.9891, 0.8689], ["O", 0.5492, 0.7524, 0.8608], ["O", 0.1876, 0.8786, 0.9648], ["O", 0.6911, 0.1624, 0.6891], ["O", 0.5536, 0.8741, 0.6885], ["Al", 0.3565, 0.867, 0.6631], ["O", 0.8259, 0.6694, 0.6484], ["Al", 0.1197, 0.3045, 0.7102], ["O", 0.368, 0.0054, 0.6863], ["O", 0.8962, 0.6878, 0.9631], ["Mg", 0.9694, 0.4621, 0.741]]}, "definitions": "The barrier for holes is the channel's valence edge less the insulator's, and that for electrons is the insulator's conduction edge less the channel's. By our own rule, the glass's valence edge passes over one filled level for every 20 anions, which in oxides usually puts it 0.2 to 0.7 eV under the highest, and with nitrogen can put it further. Its conduction edge passes over up to as many empty levels that are spread over fewer than ten atoms.", "run_times": ["r²SCAN and HSE06 on the channel's crystal (4 atoms): 11 s on 16 vCPUs (Intel Xeon).", "melt, quench and vibrations of the glass with PET-MAD, 6 runs (120 atoms): 1,024 to 1,135 s each on 4 vCPUs (Intel Xeon).", "r²SCAN relaxation of the glass in the DFT code, 6 runs (120 atoms): 125 to 513 s each on 16 vCPUs (AMD EPYC, Intel Xeon).", "levels of the glass in the DFT code, once with HSE06 and twice with dielectric-dependent PBE0, 6 runs (120 atoms): 179 to 343 s each on 16 vCPUs (AMD EPYC, Intel Xeon).", "melt and quench of the insulator on the channel with PET-MAD, 10 runs (309 atoms): 1,320 to 1,928 s each on 16 vCPUs (AMD EPYC).", "r²SCAN relaxation of the stack in the DFT code, 10 runs (399 atoms): 326 to 770 s each on 16 vCPUs (AMD EPYC, Intel Xeon)."]}